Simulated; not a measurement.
{"material": "amorphous Ni₆₆W₃₄", "nominal_atomic_percent": {"Ni": 66.0, "W": 34.0}, "how_its_cells_were_made": "The learned potential PET-MAD-S 1.6 cooled 6 melts of about 100 atoms (starting temperature 2000 to 2300 K) at 18 to 160 K/ps, with its pressure corrected to DFT's, to 45% of their starting temperature, and then to 300 K in a few ps. VASP, in r²SCAN at one k-point, without spin, then relaxed each glass's atoms and volume at 0 K. So fast a quench leaves more disorder than a real glass has, and the composition may really crystallise or unmix.", "cell": "Number 5 of 6. One cell's values scatter about the glass's.", "atoms_in_the_cell": {"Ni": 66, "W": 34}, "structure": {"method": "A learned potential's quench, relaxed in r²SCAN by VASP.", "cubic_cell_side_angstrom": 10.745, "positions_angstrom": {"Ni": [[10.58, 1.07, 0.23], [5.08, 8.18, 7.04], [2.68, 5.9, 3.8], [9.03, 4.15, 2.36], [4.53, 10.63, 3.12], [0.46, 0.79, 8.17], [2.03, 6.08, 1.37], [2.23, 4.4, 8.56], [5.75, 9.08, 2.03], [6.75, 10.21, 7.78], [6.35, 0.99, 9.93], [1.41, 2.77, 7.17], [3.1, 6.2, 9.99], [6.49, 6.6, 5.61], [8.17, 3.36, 7.09], [0.22, 3.4, 0.88], [9.79, 4.14, 4.81], [3.67, 7.69, 2.51], [3.76, 6.1, 7.74], [8.38, 10.7, 0.13], [8.11, 8.7, 1.45], [2.51, 3.96, 0.19], [4.41, 5.79, 5.52], [10.57, 4.75, 7.23], [3.0, 1.22, 7.89], [5.57, 1.72, 4.23], [10.38, 9.87, 9.59], [2.26, 3.67, 2.48], [3.59, 1.95, 5.7], [7.19, 7.64, 3.44], [0.95, 9.05, 7.74], [1.51, 2.29, 9.59], [5.36, 7.22, 9.34], [7.42, 7.4, 7.82], [9.34, 6.49, 3.89], [5.39, 5.96, 3.35], [8.91, 4.77, 0.1], [7.91, 7.15, 10.33], [2.37, 9.85, 1.69], [4.57, 4.4, 9.49], [9.81, 7.75, 6.35], [4.27, 2.35, 1.87], [8.58, 5.3, 8.64], [0.63, 10.47, 3.26], [2.74, 9.5, 4.17], [6.56, 5.29, 10.39], [7.54, 1.07, 5.97], [2.1, 1.55, 1.05], [4.36, 0.16, 0.65], [1.39, 3.04, 4.77], [4.16, 3.78, 7.14], [1.28, 6.62, 7.8], [7.58, 5.02, 4.02], [8.3, 9.17, 9.09], [0.63, 9.02, 5.25], [5.93, 3.16, 0.38], [9.47, 0.25, 4.66], [6.18, 3.6, 2.7], [10.56, 9.4, 1.2], [7.69, 6.0, 1.82], [3.06, 8.23, 8.54], [5.78, 7.02, 1.05], [7.25, 3.28, 9.24], [0.57, 6.38, 5.19], [9.1, 0.33, 2.29], [3.04, 9.83, 6.68]], "W": [[7.44, 8.91, 5.8], [9.56, 10.1, 6.99], [1.29, 0.58, 5.66], [7.1, 10.32, 3.75], [4.5, 10.2, 8.79], [6.49, 1.1, 1.78], [9.88, 7.42, 8.8], [6.32, 9.29, 10.45], [2.67, 7.58, 5.95], [8.58, 5.76, 6.22], [2.62, 1.28, 3.45], [0.52, 5.42, 10.03], [4.39, 5.05, 1.29], [8.54, 1.11, 8.66], [6.31, 3.71, 5.58], [10.03, 3.16, 9.1], [5.75, 1.91, 7.58], [9.99, 6.79, 1.25], [4.0, 2.12, 9.96], [2.16, 4.85, 6.12], [3.82, 8.42, 0.21], [1.12, 7.92, 2.92], [8.48, 2.39, 0.64], [8.14, 2.31, 3.81], [2.06, 10.55, 9.92], [9.47, 8.81, 3.51], [4.07, 3.8, 4.1], [4.98, 8.33, 4.49], [1.27, 7.98, 10.35], [10.69, 2.12, 3.03], [10.01, 2.12, 6.22], [0.43, 5.11, 2.98], [6.14, 5.22, 7.77], [5.13, 10.63, 5.84]]}}, "density": {"method": "The volume that VASP's r²SCAN gave after the learned potential's quench.", "known_error": "Against 31 measured amorphous metals it was 3% high on average, and its root-mean-square error in a change was 9%.", "g_per_cm3": 13.6}, "resistivity": {"method": "Calculated by the Kubo–Greenwood formula, in r²SCAN without spin, by our plane-wave PAW DFT code, at 500 eV on a shifted 3×3×3 mesh. The formula's delta function is broadened to a half-width of 0.1 eV at 1/e of its height. The conductivity is averaged over the axes. The structure is VASP's relaxed one, with no thermal motion, so the temperature enters only by the Fermi function. Spin–orbit coupling, localisation beyond the cell, and a real sample's impurities, voids and surfaces are left out.", "known_error": "It narrowly missed our bar on 93 measured amorphous metals with under 40% of Mn, Fe and Co. It was about 10% low on average, and the root-mean-square error of the logarithm was 26% (32% among films), against 53% for one constant. By a split made afterwards, the 71 that are based on transition metals give 21% against 28%, with 83% of clearly different pairs in the right order, where our bar is 85%. All ten that measure over 300 µΩ cm came out at 0.4 to 0.7 of that. Only one of the 93 held nitrogen, and none was a boride or phosphide of an early transition metal.", "at_300_k_microohm_cm": 135.0, "at_other_broadenings_microohm_cm": {"0.05 eV": 144.0, "0.2 eV": 130.0, "0.4 eV": 129.0}, "notes_on_the_results": {"cautions": ["Among the checked alloys that were calculated at 100 to 200 µΩ cm, one constant did as well as this method (22%), so a small difference from another such alloy may not be real."]}}, "density_of_states": {"method": "Our sums over the same levels, in r²SCAN without spin, by our plane-wave PAW DFT code, each broadened by exp(−x²/s²) with s = 0.15 eV, and counting both spins.", "known_error": "It wasn't checked against measurements. A measured Sommerfeld coefficient is larger than the bare one, by the electrons' coupling to vibrations and spins.", "at_the_fermi_level_per_ev_and_atom": 0.89}, "run_times": ["r²SCAN ground state and Kubo–Greenwood sums in our DFT code (100 atoms): 227 s on 16 vCPUs (AMD EPYC)."]}